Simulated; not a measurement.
{"formula": "AlRu2O6", "space_group": "P321", "property": "Bader charges", "method": {"name": "r²SCAN, with Bader's analysis of the density", "program": "our DFT code", "known_error": "In our tests on over 100 crystals, our DFT code's and VASP's mean charges of an element differed by 0.01 e in the median, and by about 0.3 e at most, in perchlorates, where our DFT code's match a calculation with all the electrons."}, "notes": ["Sites are numbered by element in the order of the structure's list, and are given only where an element's atoms differ by 0.05 e or more.", "A range is over the atoms of one site, which the magnetic order or its distortion makes unlike.", "A Bader charge is not an oxidation state: in a salt it's usually smaller, and in an alloy it also counts how the atoms share the space.", "Our own script averages the atoms' charges, and gives any maximum of the density on a bond between two like atoms of a non-metal or metalloid to those atoms.", "Electrons between the atoms, as in an electride, count as an atom's unless the density has a maximum there.", "The remaining notes are on the crystal's structure and ground state.", "Without a U, r²SCAN can turn an insulating oxide or halide with moments into a metal.", "r²SCAN can give a metal moments that are too large, or that the real one lacks, and can choose the wrong order."], "caution": "The crystal's structure or ground state is in some doubt; see the notes after the results.", "values": {"mean_charges_e": {"Al": 2.59, "Ru": 2.03, "O": -1.11}, "charges_of_unlike_sites_e": {"Ru1": 2.03, "Ru2": {"from": 2.0, "to": 2.06}}, "mean_basin_volumes_Å3": {"Al": 3.1, "Ru": 10.2, "O": 10.8}}, "structure": {"cell": {"a": 8.418, "c": 4.316}, "sites": [["Al", "1a", 0, 0, 0], ["Al", "2d", "1/3", "2/3", 0.4921], ["Ru", "3e", 0.3466, 0, 0], ["Ru", "3f", 0.6806, 0, 0.5], ["O", "6g", 0.1031, 0.2174, 0.2305], ["O", "6g", 0.1169, 0.5702, 0.256], ["O", "6g", 0.2176, 0.4492, 0.7278]], "relaxed_in": "r²SCAN", "starting_structure": "a calculated one from the Alexandria database"}, "ground_state": {"method": "r²SCAN", "program": "our DFT code", "energy_above_hull_meV_per_atom": 23, "magnetic_order": "antiferromagnetic", "kind_of_order_is_decided_in_this_method": false}, "notes_on_the_results": {"notes": ["The remaining notes are on the crystal's structure and ground state.", "The magnetic order is undecided, since the lowest states are too close to rank with confidence.", "In its magnetic order, a distortion strains the crystal by up to 0.7% and shifts atoms by up to 0.02 Å, which is averaged out in the structure that is given.", "The ground state leaves out spin–orbit coupling, which is strong on Ru, and can change or remove the moments, and with them the order and any gap."]}, "run_times": {"this_property": ["Our DFT code, r²SCAN single point with Bader charges (54 atoms, 180 k-points, spin-polarised): 4.2 min on 16 vCPUs (AMD EPYC)."]}}